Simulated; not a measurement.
{"formula": "WRu3", "space_group": "P6_3/mmc", "property": "surface energy and work function", "of": {"face": "(0 0 0 1)", "termination": "WRu3, with WRu3 at 2.17 Å beneath it as cut"}, "method": {"name": "r²SCAN on a slab", "program": "dft", "known_error": "In our r²SCAN tests, work functions were 0.2 eV too low on average and up to 0.7 (37 faces of 16 crystals), and five elements' mean surface energies within 21% of measurement; compounds' are untested."}, "notes": ["The surface stress is rough: in our test on one face of a metal, it went from 0.8 to 1.9 N/m with the mesh and the thickness.", "The cut breaks 23.2 Ru–Ru (2.68 Å) and 23.2 W–Ru (2.68 Å) bonds per nm², for the two new faces together.", "The slab is bare and stoichiometric. A learned potential (PET-OMat) chose its cut and starting positions, from which r²SCAN relaxed it. A reconstruction may have been missed, and no other thickness was tried.", "The values leave out spin–orbit coupling."], "values": {"surface_energy_J_per_m2": 2.58, "work_function_eV": 4.67, "tensile_surface_stress_averaged_over_directions_N_per_m": 2.9, "outer_atoms_move_out_from_slab_middle_A": {"W": -0.15, "Ru": -0.05}}, "structure": {"cell": {"a": 5.468, "c": 4.338}, "sites": [["W", "2c", "1/3", "2/3", 0.25], ["Ru", "6h", 0.8333, 0.6666, 0.25]], "relaxed_in": "r²SCAN", "starting_structure": "a calculated one from the Materials Project", "slab": {"atoms": 24, "thickness_A": 13.0, "surface_cell": {"a": 5.47, "b": 5.47, "gamma": 120.0}}}, "ground_state": {"method": "r²SCAN", "program": "dft", "energy_above_hull_meV_per_atom": 0, "magnetic_order": "none"}, "run_times": {"this_property": ["The learned potential PET-OMat, first guess at the structure, which DFT may not use (8 atoms): 7 s on 4 vCPUs (Intel Xeon).", "The learned potential PET-OMat, screening and relaxations of candidate slabs, 3 runs (at most 112 atoms): from 24 s (1 face) to 76 s (12 faces) on 16 vCPUs, summing to 2.6 min.", "r²SCAN relaxation in a fixed cell (24 atoms, 49 k-points, cell with vacuum, 5 steps): 43 s on 4 vCPUs (Intel Xeon 6975P-C).", "r²SCAN relaxation in a fixed cell (24 atoms, 63 k-points, cell with vacuum, 7 steps): 4 s on one H100 GPU.", "r²SCAN relaxation in a fixed cell, 2 runs (32 atoms, 49 k-points, cell with vacuum, 6 steps): 53 to 55 s each on 16 vCPUs (AMD EPYC).", "r²SCAN single point, 5 runs: from 13 s (8 atoms, 1,500 k-points) to 60 s (8 atoms, 2,100 k-points) on 4 vCPUs, summing to 3.5 min.", "r²SCAN single point, 2 runs (32 atoms, 100 k-points, cell with vacuum): 41 to 44 s each on 16 vCPUs (AMD EPYC).", "Together these used 1.8 vCPU-hours and 4 s of an H100.", "These runs were for 4 cuts of its faces together."]}}